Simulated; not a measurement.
{"formula": "Ca2GeSe3", "space_group": "Immm", "property": "Seebeck coefficient against doping and temperature", "of": {"carriers": "holes"}, "method": {"name": "Boltzmann equation at a constant relaxation time, on HSE06's bands with spin–orbit coupling, as our own script fitted them to its levels and r²SCAN's", "program": "The DFT code and BoltzTraP2 26.3.1", "known_error": "In our only tests with gaps over 1 eV in r²SCAN, on three oxides and TiCoSb, whose gaps reach 2.2 eV, it fell short of all 14 measured coefficients, typically by a third."}, "notes": ["Each mass is that of one parabolic band with as many holes and the same conductivity or Seebeck coefficient.", "While one sign of carrier conducts, the coefficient depends on how the relaxation time changes with energy, and not on its length. The second set of values has scattering in proportion to the density of states, which in doped crystals missed measurements by more, nearly always falling short, and sometimes had the wrong sign.", "The highest power factor is sought among the dopings of 10¹⁷ to 10²¹ per cm³ that give the coefficient the carriers' own sign, and leave the Fermi level within 0.5 eV of the gap.", "Doping only moves the Fermi level in the static crystal's bands, which is crude at 10²¹ per cm³. Phonon drag and polarons are left out, and whether the crystal can be so doped or so heated isn't calculated.", "The remaining notes are on the crystal's structure and ground state.", "The gap in r²SCAN+rVV10 is typically 20 to 30% too narrow, by our tests."], "caution": "Some of these results are doubtful; see the notes after them.", "values": {"net_doping_per_cm3": [1e+18, 1e+19, 1e+20, 1e+21], "seebeck_coefficient_microvolt_per_K": {"300 K": [635, 438, 246, 65], "600 K": [698, 500, 301, 97], "900 K": [722, 523, 324, 118]}, "seebeck_coefficient_with_scattering_by_density_of_states_microvolt_per_K": {"300 K": [583, 386, 207, 84], "600 K": [690, 492, 297, 105], "900 K": [718, 520, 322, 115]}, "seebeck_coefficient_by_axis_microvolt_per_K": {"a": {"300 K": [587, 389, 195, 34], "600 K": [661, 463, 267, 104], "900 K": [728, 529, 334, 173]}, "b": {"300 K": [640, 442, 250, 66], "600 K": [700, 502, 303, 96], "900 K": [721, 523, 323, 115]}, "c": {"300 K": [589, 392, 200, null], "600 K": [670, 472, 276, null], "900 K": [742, 544, 349, 189]}}, "conductivity_over_relaxation_time_1e18_per_ohm_m_s": {"300 K": [0.07, 0.7, 7.0, 69], "600 K": [0.068, 0.68, 6.8, 64], "900 K": [0.063, 0.63, 6.3, 58]}, "conductivity_over_relaxation_time_by_axis_1e18_per_ohm_m_s": {"a": {"300 K": [0.011, 0.11, 1.0, 4.9], "600 K": [0.0073, 0.073, 0.69, 4.9], "900 K": [0.0063, 0.062, 0.61, 5.4]}, "b": {"300 K": [0.19, 1.9, 19, 200], "600 K": [0.19, 1.9, 19, 180], "900 K": [0.18, 1.8, 18, 160]}, "c": {"300 K": [0.0062, 0.061, 0.56, null], "600 K": [0.0043, 0.042, 0.41, null], "900 K": [0.0038, 0.038, 0.38, 3.5]}}, "undoped_seebeck_coefficient_microvolt_per_K": {"900 K": -443}, "undoped_seebeck_coefficient_with_scattering_by_density_of_states_microvolt_per_K": {"900 K": -883}, "undoped_seebeck_coefficient_by_axis_microvolt_per_K": {"a": {"900 K": -401}, "b": {"900 K": -454}, "c": {"900 K": null}}, "undoped_conductivity_over_relaxation_time_1e18_per_ohm_m_s": {"900 K": 0.00035}, "undoped_conductivity_over_relaxation_time_by_axis_1e18_per_ohm_m_s": {"a": {"900 K": 3.4e-05}, "b": {"900 K": 0.001}, "c": {"900 K": null}}, "undoped_carriers_of_each_sign_per_cm3": {"900 K": 1700000000000000.0}, "fermi_level_below_the_valence_band_top_eV": {"300 K": [-0.12, -0.06, 0.0, 0.12], "600 K": [-0.3, -0.18, -0.06, 0.12], "900 K": [-0.49, -0.31, -0.13, 0.1]}, "conductivity_mass_in_electron_masses": {"300 K": [0.4, 0.4, 0.4, 0.41], "600 K": [0.41, 0.41, 0.42, 0.44], "900 K": [0.44, 0.44, 0.45, 0.49]}, "seebeck_mass_in_electron_masses": {"300 K": [3.0, 3.0, 3.1, 2.2], "600 K": [2.4, 2.4, 2.4, 1.7], "900 K": [2.0, 1.9, 1.9, 1.5]}, "highest_power_factor_over_relaxation_time_1e10_W_per_m_K2_s": {"300 K": 55, "600 K": 87, "900 K": 100}, "doping_at_that_power_factor_per_cm3": {"300 K": 3e+20, "600 K": 4e+20, "900 K": 5e+20}, "seebeck_coefficient_at_that_power_factor_microvolt_per_K": {"300 K": 152, "600 K": 181, "900 K": 189}, "gap_of_these_bands_eV": 1.86}, "structure": {"cell": {"a": 4.121, "b": 5.812, "c": 12.395}, "sites": [["Ca", "4i", 0, 0, 0.3336], ["Ge", "2a", 0, 0, 0], ["Se", "2d", 0.5, 0, 0.5], ["Se", "4j", 0.5, 0, 0.1613]], "relaxed_in": "r²SCAN+rVV10", "starting_structure": "a calculated one from the Alexandria database"}, "ground_state": {"method": "r²SCAN+rVV10", "program": "dft", "energy_above_hull_meV_per_atom": 68, "magnetic_order": "none"}, "notes_on_the_results": {"notes": ["The bands are r²SCAN's, corrected by a fit to HSE06's own levels at 48 k-points. Near the edges the fit misses a point that is left out of it by about 1 meV, on average.", "The bands have a gap of 1.86 eV, against a gap of 1.56 eV in r²SCAN with spin–orbit coupling.", "Within 0.3 eV of their top, the valence bands have maxima at a point near k = (0.14, 0.5, 0.49) (4 valleys) and at a point near k = (0.22, 0, 0.01) (2 valleys, 0.28 eV lower). Here k is in the reciprocal axes of the conventional cell. Valleys with a barrier of under 15 meV between them count as one. Where two bands cross, the interpolation can make the crossing look like a valley.", "The sums count the calculated bands' states within 1.2 eV of the band edges, with BoltzTraP2's limit on the Fermi function's argument (fd._FD_XMAX) set to 60. For the second set, our script finds the mean squared velocity at each energy in bins of 0.005 meV, on up to eight randomly shifted k-meshes.", "BoltzTraP2 interpolated the bands from 716 k-points that symmetry leaves distinct, and misses further points near the edges by about 1 meV. As a check, the sums were repeated with those further points in the interpolation, with other random shifts. That changes the given tables of Seebeck coefficients and conductivities by 1% or less, with a coefficient's size taken as at least 86 μV/K and at most 500. The values along an axis are null wherever it conducts under 2% as well as the best, since the fit's errors of a few meV can exceed the bands' own dispersion along it.", "The undoped values hang on the gap, and the coefficient above all on the assumption that electrons and holes have the same relaxation time. At 900 K they hold only for a perfect crystal, since a real one's defects can outnumber so few carriers. At 300 and 600 K so few carriers cross the gap that they aren't given.", "The values without an axis are for grains of all orientations side by side. It can conduct under 5% as well along a and along c as it does at best, so the coefficient there is of little use."]}, "run_times": {"this_property": ["r²SCAN single point, 2 runs (6 atoms): 5 s (64 k-points) and 12 s (243 k-points) on 4 vCPUs (AMD EPYC).", "r²SCAN single point with band energies, 4 runs (6 atoms, 64 k-points): from 9 s (bands at 51 k-points) to 14 s (bands at 64 k-points) on 4 vCPUs (AMD EPYC), summing to 45 s.", "r²SCAN+SOC single point with band energies, 6 runs (6 atoms, 64 k-points): from 5 s (bands at 50 k-points) to 33 s (bands at 168 k-points) on 16 vCPUs, summing to 1.9 min.", "r²SCAN+SOC single point with band energies, 3 runs (6 atoms, 64 k-points): from 16 s (bands at 4 k-points) to 18 s (bands at 8 k-points) on 4 vCPUs (Intel Xeon), summing to 52 s.", "Gaussian-process model of a hybrid's correction to the bands, 3 runs: 1 to 2 s each on 4 vCPUs (AMD EPYC), summing to 4 s.", "HSE06+SOC single point with band energies, 2 runs (6 atoms, 36 k-points, light settings): 67 s (bands at 20 k-points) and 79 s (bands at 16 k-points) on 16 vCPUs (Intel Xeon).", "BoltzTraP2, band interpolation and Boltzmann transport, 2 runs (6 atoms, 5 bands): 36 s (716 irreducible k-points) and 42 s (752 irreducible k-points) on 4 vCPUs (AMD EPYC).", "BoltzTraP2, band interpolation and search for valleys (6 atoms, 5 bands, 716 irreducible k-points): 15 s on 4 vCPUs (AMD EPYC).", "Together these used 84 vCPU-minutes."]}}